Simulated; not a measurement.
{"formula": "FePS3", "space_group": "C2/m", "property": "a calculation that gave no result", "of": "relaxed structure and ground state", "method": {"name": "r²SCAN-L", "program": "VASP 6.6.1", "in_general": "The crystal is relaxed with density functional theory in VASP, a plane-wave PAW code, using r²SCAN-L, a meta-GGA functional that takes the density's Laplacian in place of the orbitals' kinetic energy, with spin. DFT starts from a learned potential's guess (PET-MAD or PET-OMat) where that lies near the starting structure, and from the starting structure too where the guess goes far. A few collinear magnetic orders are tried wherever a moment survives, and the relaxation keeps the starting symmetry unless such an order lowers it. All this is at 0 K, for perfectly ordered crystals, without zero-point energy, spin–orbit coupling, a Hubbard U or long-range dispersion forces. VASP gives the energies, forces and stresses, and our own optimiser moves the atoms and the cell, with the stress corrected for the finite cutoff. With moments it converges badly in VASP at these settings. In our tests on 16 small magnets a tenth of its runs failed, and only four crystals had a result after four or more hours on 16 CPUs. Four elements that it doesn't take here converged in it to energies that seem too low by over 0.1 eV per atom, and a compound could do the same."}, "notes": ["Its times may leave out other runs that it had begun."], "structure": {"relaxed_in": null, "starting_structure": "a measured one from the Crystallography Open Database", "before_relaxation": {"space_group": "C2/m", "cell": {"a": 5.934, "b": 10.28, "c": 6.772, "beta": 107.2}, "sites": [["Fe", "4g", 0, 0.1672, 0], ["P", "4i", 0.4429, 0, 0.8292], ["S", "4i", 0.2508, 0, 0.2474], ["S", "8j", 0.2481, 0.3341, 0.2479]]}}, "notes_on_the_results": {"notes": ["The electrons settled in another state when the bands were calculated."]}, "run_times": {"this_calculation": ["VASP, r²SCAN-L single point, 7 runs (10 atoms, light settings): from 91 s (48 k-points) to 11 min (3×3×3 k-mesh, spin-polarised) on 4 vCPUs, summing to 44 min.", "VASP, r²SCAN-L single point, 15 runs (spin-polarised): from 4.9 min (20 atoms, 30 k-points, light settings) to 49 min (20 atoms, 72 k-points) on 16 vCPUs, summing to 3.5 h.", "The learned potential PET-OMat, finite-difference Hessian to precondition DFT's relaxation, 10 runs: from 8 s (10 atoms) to 16 s (20 atoms) on 4 vCPUs, summing to 1.8 min.", "VASP, r²SCAN-L relaxation, 4 runs (10 atoms, spin-polarised): from 56 min (48 k-points, 9 steps) to 4.2 h (45 k-points, 12 steps) on 16 vCPUs (AMD EPYC), summing to 10 h.", "VASP, r²SCAN-L relaxation, 2 runs (20 atoms, spin-polarised): 97 min (72 k-points, 5 steps) and 4.4 h (32 k-points, 11 steps) on 32 vCPUs (AMD EPYC).", "VASP, r²SCAN-L relaxation, with its SCF unconverged, 5 runs (10 atoms, spin-polarised): from 69 min to 3.8 h (both of those: 100 k-points) on 16 vCPUs, summing to 14 h.", "VASP, r²SCAN-L relaxation, with its SCF unconverged, 2 runs (20 atoms, 30 k-points, spin-polarised): 78 min to 2.7 h each on 32 vCPUs (AMD EPYC).", "VASP, check of an input that wasn't run, unfinished, 3 runs: 1 to 3 s each on 16 vCPUs (AMD EPYC), summing to 6 s.", "VASP, check of an input that wasn't run, unfinished: 2 s on 32 vCPUs (AMD EPYC).", "VASP, r²SCAN-L relaxation, unfinished (20 atoms, 24 k-points, spin-polarised): 6.0 h on 16 vCPUs (AMD EPYC).", "VASP, r²SCAN-L single point with band energies, 3 runs (20 atoms, 72 k-points, bands at 224 k-points, spin-polarised): 43 to 69 min each on 32 vCPUs (Intel Xeon), summing to 3.0 h.", "Together these used 954 vCPU-hours."]}}